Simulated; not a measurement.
{"formula": "LaCo2", "space_group": "P6/mmm", "property": "altermagnetism and spin splitting", "method": {"name": "r²SCAN", "program": "dft", "known_error": "Its classing of a given order agreed with a second analysis for all 137 antiferromagnets in our tests, so it is as sure as the calculated order and structure."}, "notes": ["The remaining notes are on the crystal's structure and ground state.", "r²SCAN puts the magnetic metals Cr, Fe and Co too low in energy beside many of their compounds, so one that has been made can seem unstable, most of all where that element is among its competing phases.", "r²SCAN can give a metal moments that are too large, or that the real one lacks, and can choose the wrong order."], "values": {"is_altermagnet": false, "largest_spin_moment_within_a_sphere_μB": 1.71}, "structure": {"cell": {"a": 3.971, "c": 4.34}, "sites": [["La", "1a", 0, 0, 0], ["Co", "2d", "1/3", "2/3", 0.5]], "relaxed_in": "r²SCAN", "starting_structure": "a calculated one from the Alexandria database"}, "ground_state": {"method": "r²SCAN", "program": "dft", "energy_above_hull_meV_per_atom": 52, "magnetic_order": "antiferromagnetic"}, "notes_on_the_results": {"notes": ["In the calculated order, spins are parallel out to 3.97 Å, and opposed in all of the Co–Co pairs at 4.34 Å and in none at 4.59 Å. The real crystal's pattern can be another.", "It isn't an altermagnet, since a translation takes one spin's atoms to the other's, which makes the two spins' bands the same at every k-point. None of the orders that were searched is one."]}}